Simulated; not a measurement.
{"formula": "CaLa3", "space_group": "P4/mmm", "property": "magnetic ground state among collinear orders", "method": {"name": "r²SCAN", "program": "our DFT code", "known_error": "On metals with no moment on V to Ni or in an f shell in our tests, it told rightly whether a magnet has a net moment or is an antiferromagnet in 4 of 7, gave moments to 7 of 18 that have no magnetic order, and made weak magnets' moments several times too large. Its competing phases and elements may have used any of our builds. Put on one zero, their energies agreed within 0.13 meV per atom in nine of ten, but about one magnetic run in fifty ended in another state."}, "notes": ["The moments are spins alone, and a site's is that within a sphere whose radius is about 0.4 of its atom's shortest bond.", "A label such as La2 counts that element's sites, in the structure's order."], "caution": "Some of these results are doubtful; see the notes after them.", "structure": {"cell": {"a": 3.774, "c": 11.063}, "sites": [["Ca", "1a", 0, 0, 0], ["La", "1b", 0, 0, 0.5], ["La", "2h", 0.5, 0.5, 0.2661]], "relaxed_in": "r²SCAN", "starting_structure": "a calculated one from the Alexandria database"}, "values": {"magnetic_order": "antiferromagnetic", "kind_of_order_is_decided_in_this_method": true, "net_moment_μB_per_formula_unit": 0.0, "site_moments_μB": {"La2": [0.1, -0.1]}}, "ground_state": {"method": "r²SCAN", "program": "our DFT code", "energy_above_hull_meV_per_atom": 21}, "repeats": [{"of": "relaxation and ground state", "report": ["VASP relaxed CaLa₃ again in r²SCAN, from our DFT code's structure and magnetic order, with VASP's own PAW files and energies of the elements. Our DFT code's values are in brackets.", "It has space group P4/mmm, with a = 3.774 Å (3.774 Å), c = 11.062 Å (11.063 Å), and no atom shifted by more than 0.003 Å within the cell.", "Formation energy: 0.021 eV per atom (0.021).", "Volume: 39.40 Å³ per atom (39.38).", "Gap: 0.00 eV (0.00).", "Largest site moment: 0.10 μB (0.10).", "The repeat started only from the ground state's magnetic order, so it doesn't test which order is lowest."], "run_times": {"this_calculation": ["The learned potential PET-OMat, finite-difference Hessian to precondition DFT's relaxation (8 atoms): 8 s on 4 vCPUs (AMD EPYC).", "VASP, r²SCAN relaxation (8 atoms, 768 k-points, spin-polarised, 3 steps): 2.8 h on 32 vCPUs (AMD EPYC).", "VASP, r²SCAN single point with band energies (8 atoms, 768 k-points, bands at 90 k-points, spin-polarised): 2.2 h on 32 vCPUs (AMD EPYC).", "Together these used 161 vCPU-hours."]}}], "notes_on_the_results": {"notes": ["By their coarse meshes of k-points, the list's energies can be several meV off.", "Spins are opposed in half of the La2–La2 pairs at 3.77 Å and in none at 5.17 Å. The spins form alternating (100) layers, 3.8 Å apart. Only some starts reach its moments, and DFT often gives such a metal moments that the real one lacks, so this one's may not be real.", "This is the lowest state found from 14 collinear starts. The list's distances and energies, per magnetic atom, are from rougher runs with fewer k-points, on the structure relaxed from parallel spins. With the two compared states relaxed and with the full k-points, this state lies 28 meV per magnetic atom below the state without moments. The atoms that count as magnetic here are 2/3 of the La."]}}